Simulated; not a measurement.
{"formula": "CaPtCd2", "space_group": "Pnma", "property": "electric field gradients and quadrupole couplings", "method": {"name": "r²SCAN", "program": "dft", "known_error": "These runs use's own PAW data, which differ from the ground state's."}, "notes": ["The gradients are for atoms at rest. Vzz is the tensor's principal value of largest size. A coupling is the size of eQVzz/h, for the isotope's tabulated quadrupole moment Q (Stone, IAEA, INDC(NDS)-0833, 2021).", "Spin–orbit coupling is left out, which can move the gradients at and beside Pt. In our tests it moved some heavy elements' by next to nothing, and Bi's in Bi₂Se₃ by over half.", "We haven't compared a gradient at Pt with measurement, so the known error doesn't cover it."], "caution": "Some of these results are doubtful; see the notes after them.", "values": {"sites": {"Ca": {"Vzz_1e21_V_per_m2": 3.68, "asymmetry": 0.88, "isotope": "43Ca", "quadrupole_coupling_size_MHz": 3.63, "highest_NQR_line_MHz": 0.714}, "Pt": {"Vzz_1e21_V_per_m2": 19.3, "asymmetry": 0.26, "Vzz_axis": "towards a neighbouring Ca"}, "Cd": {"Vzz_1e21_V_per_m2": 13.8, "asymmetry": 0.67}}}, "structure": {"cell": {"a": 7.96, "b": 8.172, "c": 5.507}, "sites": [["Ca", "4c", 0.0335, 0.25, 0.0979], ["Pt", "4c", 0.3773, 0.25, 0.891], ["Cd", "8d", 0.1715, 0.0553, 0.5997]], "relaxed_in": "r²SCAN", "starting_structure": "a calculated one from the Materials Cloud three-dimensional crystals database, as copied in the data set Massive Atomic Diversity"}, "ground_state": {"method": "r²SCAN", "program": "dft", "energy_above_hull_meV_per_atom": 7, "magnetic_order": "none"}, "notes_on_the_results": {"notes": ["By Löwdin's projections in the DFT code, Pt's d orbitals hold 9.35 electrons, and dxy + dx²−y² − (dxz + dyz)/2 − dz² is −0.01, with z along the axis of Vzz. These counts move charge from anions to cations, so they compare only between sites with like neighbours, and to about 0.03 electron. A positive imbalance makes Vzz more positive, but uneven p orbitals, which aren't counted, often outweigh it.", "The gradient at Pt is what is left of large parts that cancel.", "At Ca and Cd, a coarser mesh of k-points may change the gradient by up to a quarter, or by 0.04 × 10²¹ V/m² where it is small.", "Where the asymmetry is near 1, Vzz's sign and axis say little.", "The remaining notes are on the crystal's structure and ground state.", "The crystal lies 7 meV per atom above another structure of this formula, one built by analogy with a form of BaPtCd₂, in space group Cmcm."]}, "run_times": {"this_property": ["r²SCAN single point with electric field gradients (16 atoms, 540 k-points): 3.2 min on 4 vCPUs (Intel Xeon).", "r²SCAN single point with electric field gradients on a coarser k-mesh as a check (16 atoms, 250 k-points): 46 s on 4 vCPUs (Intel Xeon).", "r²SCAN single point (16 atoms, 250 k-points): 24 s on 16 vCPUs (AMD EPYC).", "Together these used 22 vCPU-minutes."]}}